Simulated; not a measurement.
{"formula": "ScAlN2", "space_group": "Pmc2_1", "property": "point defect", "of": {"defect": "interstitial Al"}, "method": {"name": "HSE06 supercell at one k-point, with the atoms held where r²SCAN left them after a search in PBEsol, and corrected for its size", "program": "VASP 6.6.1, with our DFT code for the band gap and the permittivities, and pydefect 0.10.1 for the correction", "known_error": "This sort of defect wasn't checked systematically, but donors' levels deeper than 0.1 eV were 0.3 eV from measured ones on average, and anion vacancies' 0.5 eV."}, "notes": ["Charges from +3 to +1 were calculated, in a supercell of 64 atoms whose images lie 9.9 Å apart. There, at one mean-value k-point, away from Γ, VASP relaxed five defect structures with PBEsol, and then, with r²SCAN, the best at each charge that the defect held. A relaxation stops, often at its first step in the second functional, once it is predicted to gain under 4 meV more in the first or 8 meV in the second, and that gain is counted. One that runs out of steps may have up to 50 meV left. The size correction (after Kumagai and Oba) uses a static permittivity of 9.8 to 15.4 by axis.", "Each charge's spin was chosen in PBEsol, at a k-point that splits degenerate levels, so a higher one may be the true one. Only its likeliest places were calculated, so a lower one may have been missed. Only the nearest neighbours are listed, so longer bonds may be left out.", "The remaining notes are on the crystal's structure and ground state.", "The gap in r²SCAN is typically 20 to 30% too narrow, by our tests."], "caution": "Some of these results are doubtful; see the notes after them.", "values": {"host_band_gap_eV": 4.22, "stable_charges": [3, 2, 1, 0], "further_charges_may_be_stable": true, "transition_levels": [{"charges": "+3/+2", "above_valence_band_eV": 3.04, "below_conduction_band_eV": 1.18}, {"charges": "+2/+1", "above_valence_band_eV": 3.41, "below_conduction_band_eV": 0.81}, {"charges": "+1/0", "above_valence_band_eV": 4.18, "below_conduction_band_eV": 0.04, "kind": "shallow donor"}]}, "structure": {"cell": {"a": 3.323, "b": 5.904, "c": 4.952}, "sites": [["Sc", "2a", 0, 0.1755, 0], ["Al", "2b", 0.5, 0.3403, 0.4814], ["N", "2a", 0, 0.1831, 0.5643], ["N", "2b", 0.5, 0.3594, 0.1015]], "relaxed_in": "r²SCAN", "starting_structure": "an ordered model of a disordered alloy, made by putting other elements into a structure from the Materials Project or the Crystallography Open Database and relaxing it with the learned potential PET-OMat"}, "ground_state": {"method": "r²SCAN", "program": "our DFT code", "energy_above_hull_meV_per_atom": 197, "magnetic_order": "none"}, "notes_on_the_results": {"notes": ["VASP then ran HSE06 on three of the defect's structures and on the perfect cell, with the atoms held. Those are the states that were stable in r²SCAN or might become so, and the hybrid hasn't tested any other charge. The valence-band top is the perfect cell's highest level, moved by r²SCAN's step from its k-point to the true top, and the gap of 4.2 eV is HSE06's by our DFT code.", "As the Fermi level rises through the gap, the defect's charge goes from +3 to +2, then +1, then 0. (+3/+2) lies 3.04 eV above the valence-band top and 1.18 eV below the conduction-band bottom. (+2/+1) lies 3.41 eV above the valence-band top and 0.81 eV below the conduction-band bottom. (+1/0) is shallow: no supercell had that charge, and a hydrogen-like model with a calculated band mass of 0.43 free-electron masses binds it by roughly 0.043 eV. No negative state was found to be stable in the gap.", "Counting from the valence-band top, the study from r²SCAN's energies, in the same gap, has (+3/+2) at 3.00 eV; (+2/+1) at 3.40 eV; (+1/0) shallow, about 0.043 eV from the conduction-band bottom by a hydrogen-like model.", "At a charge of +3, it has 6 N at 1.96 to 2.17 Å and 2 Al at 2.36 Å. At a charge of +2, with one unpaired electron and 49% of the atoms' spin on one Sc, it has 6 N at 1.97 to 2.23 Å and 2 Al at 2.36 Å. At a charge of +1, it has 6 N at 1.97 to 2.29 Å and 2 Al at 2.37 Å.", "No run was made at a charge of 0, so a deeper state there isn't ruled out. No run was made at a negative charge, since the search stops where PBEsol shows no level of the defect's own for more electrons, so such a state isn't ruled out. No search was made for a distortion that traps its electron on the host's atoms, and one so light is taken to stay free.", "A shallow level's depth isn't the hybrid's own, since the model takes its mass and permittivity from the study in r²SCAN. HSE06 often makes so wide a gap too narrow, by a few tenths of an eV or, in the widest, by over 2 eV, so levels may lie further from one edge or both than is given, and one just inside the true gap may be missed.", "The remaining notes are on the crystal's structure and ground state.", "Another structure of this formula, one from the Materials Project in space group Pna2_1, lies 20 meV per atom below the crystal."]}, "run_times": {"this_property": ["Our DFT code, r²SCAN single point (8 atoms, 90 k-points): 6 s on 4 vCPUs (Intel Xeon).", "Our DFT code, HSE06 single point with band energies (8 atoms, 64 k-points, bands at 2 k-points): 16 s on 16 vCPUs (AMD EPYC).", "Our DFT code, r²SCAN single point with band energies (8 atoms, 250 k-points, bands at 4 k-points): 10 s on 4 vCPUs (Intel Xeon).", "Our DFT code, r²SCAN DFPT Γ-point phonons, permittivity and Born charges with their ground state (8 atoms, 90 k-points, further k-points of its own for the field's response): 10 s on 16 vCPUs (AMD EPYC).", "pydefect, finite-size charge corrections, 11 runs: 2 to 4 s each on 4 vCPUs, summing to 27 s.", "Its runs, timed or not, include those on the perfect crystal, and the semilocal search for the defect's structures."]}}